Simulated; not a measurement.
{"step": "HfCl2* + H* → HfCl* + HCl*", "face": "HfSi(210)", "about": "Part of a network of reactions for the thermal atomic layer deposition of HfSi on itself. The slab was cut from the crystal at rev-vdW-DF2's lattice (a = 6.878, b = 3.778, c = 5.234 Å), and is 6.0 Å thick, with its lowest 42% of atoms held and Si outermost. In rev-vdW-DF2 it had the lowest surface energy of 39 endings of 9 low-index faces that aren't polar, each in its smallest cell, at chemical potentials midway between those of the film's equilibria with its two neighbouring solids. In rev-vdW-DF2's tests of this slab with Cl, CO and an adatom, a finer k-mesh than the energies' moved an energy of adsorption by up to 0.004 eV (0.2%), a wider cell (where the site was the same) by 0.009 eV (0.5%), and more held layers by 0.07 eV (4.1%), where the percentages are of those energies' mean size.", "method": "Plane-wave PAW DFT in our DFT code. rev-vdW-DF2 made the structures and vibrations, from starts that learned potentials proposed, and r²SCAN+rVV10, optB88-vdW and RPBE are single points on those structures. optB88-vdW is close kin to rev-vdW-DF2, so their agreement shows little, and RPBE has no dispersion, so it binds large fragments too weakly. A star marks what is adsorbed. Each fragment is alone in its cell on a clean face, where a film that grows is crowded and rough. Energies are electronic, with no zero-point energy unless they say so. The slab is Hf24Si24, with its lowest 20 atoms held, in a cell of 1.07 nm² by 22.5 Å, with a dipole correction. Its k-mesh is 2×2 shifted for structures and 3×3 for energies, which are extrapolated from a Gaussian smearing of 0.2 eV. Each energy had a search for lower electronic states. rev-vdW-DF2's also tested for a magnet, and the other methods have spin only where it found one. Wavenumbers are with the slab held still, so by the reduced mass the stretch of a bond to one of its atoms is too low, by up to about half where that atom is much the lighter. Reactants and products are each at their lowest found, and apart, from runs that aren't among those timed here. Atoms count as bonded within 1.22 times the sum of their covalent radii plus 0.1 Å, and hollows of different stacking aren't told apart.", "search": "The learned potential PET-MAD began 18 scans and 40 guesses with the bonds half made, and refined the lowest, which it also tried at 24 other places. Another learned potential climbed from 32 copies of the lowest tops. DFT tried 2 of the lowest paths, and a lower one may exist. Moves between sites and conformers are taken to be faster than the step. One calculator jumped between all these structures, which is the likely cause of any warning on its trajectory's energy.", "known_errors": ["Against 15 barriers of small molecules on Ru, Rh, Ir and NiAl, derived from measurements (three are those of functionals that match molecular beams, one of them RPBE), the mean absolute error was 0.41 eV (46% of the mean size) in rev-vdW-DF2, 0.50 (55%) in r²SCAN+rVV10, 0.35 (39%) in optB88-vdW and 0.16 (18%) in RPBE. On average rev-vdW-DF2 put the 7 from the gas 0.56 eV (77%) too low, the 5 splittings on the surface 0.29 eV (31%) too low and the 3 recombinations 0.28 eV (22%) too high. In rev-vdW-DF2, 29 differences between them of over 0.2 eV (0.87 on average) were 58% off, and 86% had the right sign. So rev-vdW-DF2 missed our pass mark (0.2 eV and 25%, with differences under 50% off and 85% right in sign). RPBE met it. Trends between faces are barely tested. No measured case had a halogen, a precursor or a large ligand, or was on Mo or a silicide.", "In all 26 whole reactions that were checked against tabulated enthalpies (of metal halides, carbonyls and RuO₄), all four methods put the way from the gaseous precursor to the film too far uphill, by a mean 1.6 to 1.9 eV a molecule (47% to 57% of the mean size). Their spread doesn't show this error, and how it's shared among the steps is unknown.", "A random 162 steps were searched again on PET-MAD alone, about three times as hard and from another seed. In rev-vdW-DF2 its top was over 0.1 eV lower (about 14% of a typical barrier) in 24, and that much higher in 11. Only 10 of the lower ones were converged saddles that lead to the products, and those were at most 0.5 eV lower.", "As a test of the program alone, VASP made r²SCAN+rVV10 single points on the same structures for 1099 steps of smaller fragments without spin. Its barriers differed from our DFT code's by a mean 0.004 eV (0.6% of their mean size), and by at most 0.03."], "outcome": "The top is a saddle that was converged on DFT's forces, with a negative curvature along its mode. DFT relaxations from its two sides gave the structures before and after it. Those could stop at 0.05 eV/Å, so either may be a shelf and no true minimum. The saddle's mode hardly changes the reacting Hf–Cl or Cl–H distance, so it's mainly another motion, such as a turn, a slide or an approach to the slab.", "top_above_the_reactants_eV": {"rev-vdW-DF2": 2.74, "r²SCAN+rVV10": 2.96, "optB88-vdW": 2.76, "RPBE": 2.59, "range": "0.37 eV, 13% of their mean size (0.22 eV without RPBE)"}, "rates": {"about": "By transition-state theory, at kT/h over the highest in free energy of the top and the two sides, with no tunnelling, diffusion or count of equivalent paths. Where two fragments meet, a constant is per site, and is to be multiplied by both coverages. The adsorbate's atoms vibrate harmonically on a rigid slab, with imaginary modes and those under 50 cm⁻¹ raised to that, which understates the entropy of what is loosely bound.", "°C": [200, 300, 400], "forward": {"rev-vdW-DF2_zero_point_change_to_the_top_eV": -0.03, "rev-vdW-DF2_prefactor_over_the_top_at_300_°C_per_s": "2.0e+14", "log10_rate_constant_per_s": {"rev-vdW-DF2": [-14.7, -9.5, -5.9], "r²SCAN+rVV10": [-17.0, -11.5, -7.6], "optB88-vdW": [-14.9, -9.7, -6.1], "RPBE": [-13.1, -8.2, -4.8], "range": [3.9, 3.3, 2.8], "range_without_RPBE": [2.3, 2.0, 1.7]}}}, "in_rev-vdW-DF2": {"apart": {"HfCl2*": "Hf to 3 Hf and 2 Si; Cl to 1 Hf (×2)", "H*": "H to 2 Hf", "HfCl*": "Hf to 4 Hf and 2 Si; Cl to 1 Hf"}, "along_the_path": {"before": {"eV_against_the_top_on_the_structures_mesh": -2.73, "parting_Hf1–Cl2_Å": 2.42, "forming_Cl2–H4_Å": 2.93, "bonded": "Hf to 3 Hf and 2 Si; Cl to 1 Hf (×2); H to 2 Hf"}, "top": {"eV_against_the_top_on_the_structures_mesh": 0.0, "parting_Hf1–Cl2_Å": 3.99, "forming_Cl2–H4_Å": 1.32, "bonded": "Hf to 4 Hf and 2 Si; Cl to 1 Hf (×2)"}, "after": {"eV_against_the_top_on_the_structures_mesh": -0.01, "parting_Hf1–Cl2_Å": 3.83, "forming_Cl2–H4_Å": 1.31, "bonded": "Hf to 4 Hf and 2 Si; Cl to 1 Hf (×2)"}}, "at_the_top": {"bonds_to_the_slab_Å": {"Hf1–Si(s)": [2.5, 2.78], "Hf1–Hf(s)": [3.1, 3.13, 3.21, 3.71], "Cl2–Hf(s)": [3.1], "Cl3–Hf(s)": [2.74]}, "own_bonds_Å": {"Hf1–Cl3": 2.44, "Cl2–H4": 1.32}, "bader_charge_e": 0.16, "bader_charges_e": {"Hf1": 0.95, "Cl2": -0.38, "Cl3": -0.7, "H4": 0.29}, "work_function_eV": {"clean": 4.4, "with_it": 4.06}, "d_band_centre_of_the_bonded_atoms_when_clean_eV": 1.42, "largest_move_of_a_slab_atom_Å": 0.4, "wavenumbers_cm-1": "153i 52 55 60 73 80 87 124 144 212 284 2403", "structure_Å": "Hf1 0.00 0.00 1.37; Cl2 2.02 -3.26 2.46; Cl3 -0.87 2.04 2.39; H4 2.59 -4.20 1.73; Si(s) -0.31 -0.07 -1.11; Hf(s) -2.97 -0.03 -0.86; Hf(s) 2.09 1.11 -0.80; Hf(s) 1.53 -2.10 -0.37; Hf(s) -0.83 2.46 -0.32; Si(s) -1.21 -2.16 0.10"}}, "notes": ["HCl* has no energy, as it relaxed to Cl* + H*."], "doubts": ["Some of these results are doubtful; see the notes after them."], "notes_on_the_results": {"doubts": ["No minimum was found for HCl on this face, so the barrier leaves out the products. With HCl as a gas they lie 3.06 eV above the reactants in rev-vdW-DF2, and 0.32 eV above this top, so freeing it takes at least that much more."]}, "run_times": ["a search for a fragment's poses with the learned potential PET-MAD (51 atoms): 181 s on 16 vCPUs (AMD EPYC).", "a search for a step's saddles with the learned potential PET-MAD (52 atoms): 932 s on 16 vCPUs (AMD EPYC).", "rev-vdW-DF2 search for a saddle and its ends in our DFT code, with the learned potential PET-MAD choosing the steps, 2 runs (52 atoms): 815 to 1,110 s each on 16 vCPUs (Intel Xeon).", "rev-vdW-DF2 relaxation of a slab in our DFT code (48 atoms): 69 s on 16 vCPUs (Intel Xeon).", "rev-vdW-DF2 single point on a slab in our DFT code, with a search for lower electronic states, 3 runs (48 to 52 atoms): 25 to 724 s each on 16 vCPUs (Intel Xeon).", "r²SCAN+rVV10 single point on a slab in our DFT code, with a search for lower electronic states, 2 runs (48 to 52 atoms): 90 to 249 s each on 16 vCPUs (AMD EPYC, Intel Xeon).", "optB88-vdW single point on a slab in our DFT code, with a search for lower electronic states, 2 runs (48 to 52 atoms): 40 to 50 s each on 16 vCPUs (AMD EPYC).", "RPBE single point on a slab in our DFT code, with a search for lower electronic states, 2 runs (48 to 52 atoms): 24 to 47 s each on 16 vCPUs (AMD EPYC, Intel Xeon).", "searches for saddles and their ends with a learned potential, and not DFT (52 atoms): 33 s on one shared H100.", "rev-vdW-DF2 force constants of an adsorbate by finite differences in our DFT code (52 atoms): 487 s on 16 vCPUs (Intel Xeon)."]}